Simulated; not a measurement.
{"material": "amorphous Si₇₈B₂₂ oxynitride with 53% N", "family": "silicate glasses and oxynitrides", "design": {"base": "Si", "second": "B", "second_percent": 22, "third": null, "third_percent": 0, "fourth": null, "fourth_percent": 0, "nitrogen": 53}, "nominal_atomic_percent": {"B": 8.82, "N": 31.75, "O": 28.16, "Si": 31.27}, "method": "One cell of this glass, which learned potentials quenched from the melt and DFT then relaxed. One cell's values scatter about the glass's. Springs kept the hot anions from pairing. So fast a quench leaves more disorder than a real glass has, and the composition may really crystallise or unmix. VASP then calculated the cells in r²SCAN+rVV10 at one k-point, without spin. A cell counts as relaxed if no force is over 0.15 eV/Å. A learned potential proposes how the ions follow a strain or a field, and directions in which it slides are pinned. That can leave one cell's modulus a fifth too high. The moduli are Voigt's averages, an upper bound. Neighbours are counted within 1.32 times the cation's usual distance to its three nearest anions, and their means are over the cations. The mean bond length averages each kind of bond's median. The formation energy is from the elements' crystals and molecules, whose runs had their own cutoff and k-meshes, with no correction. The electrons' responses are plain r²SCAN's. The spectrum is of independent electrons on a finer mesh, with the empty bands raised by HSE06's shift. Tauc's line is fitted where α is 30,000 to 200,000 per cm, and no gap is given where it ends well below the cells' lowest transitions. The index is at 633 nm, from ε∞ in a finite field, with that spectrum's dispersion.", "check_against_measurements": {"summary": "Against measurements on dense films and bulk glasses of oxides and oxynitrides, this method's mean error, and its root-mean-square error in a change, were: density 1% low and 5% (45 cases); Young's modulus 18% low and 21% (29 cases); index 1% high and 3% (34 cases); dielectric constant κ 3% low and 37% (76 cases); Tauc gap 13% low and 23% (31 cases, and 1 with no value). Over amorphous materials of all sorts, they were 1% high and 2% for 50 bond lengths, and 1% high and 13% for 53 coordination numbers. No formation energy or thermal conductivity was compared.", "properties": {"density": {"bar": "met", "least_change_taken_as_resolved": "12%"}, "Young's modulus": {"bar": "missed, with an error in a change of 21% (23% among films), against a bar of 11% and 64% for predicting no change", "least_change_taken_as_resolved": "26%"}, "refractive index": {"bar": "missed, with an error in a change of 4.1% among films, against a bar of 3.5% and 19% for predicting no change", "least_change_taken_as_resolved": "7%"}, "dielectric constant κ": {"bar": "missed, with an error in a change of 37% (45% among films), against a bar of 15% and 90% for predicting no change", "least_change_taken_as_resolved": "57%"}, "Tauc gap": {"bar": "missed, with an error in a change of 23%, against a bar of 9% and 39% for predicting no change", "least_change_taken_as_resolved": "26%"}, "mean bond length": {"bar": "missed, with an error in a change of 2.7% among films, against a bar of 2% and 22% for predicting no change", "least_change_taken_as_resolved": "4%"}, "mean coordination number": {"bar": "missed, with an error in a change of 13% (15% among films), against a bar of 10% and 69% for predicting no change", "least_change_taken_as_resolved": "17%"}}}, "caution": "Some of these results are doubtful; see the notes after them.", "atoms_in_the_cell": {"B": 9, "N": 31, "O": 27, "Si": 30}, "density_g_per_cm3": 2.259, "youngs_modulus_gpa": 104.652, "mean_coordination": 3.667, "mean_bond_length_angstrom": 1.644, "formation_energy_ev_per_atom": -1.74, "bulk_modulus_gpa": 76.853, "shear_modulus_gpa": 41.103, "failures": [], "structure_from_the_learned_potential": {"cubic_cell_side_angstrom": 10.995, "positions_angstrom": {"B": [[6.464, 9.318, 1.308], [5.8, 3.042, 8.776], [2.529, 4.032, 10.926], [6.386, 4.451, 10.532], [6.289, 10.096, 9.734], [6.469, 9.949, 5.33], [0.278, 2.628, 3.318], [2.691, 10.477, 10.8], [0.603, 0.05, 3.134]], "N": [[5.325, 10.305, 5.823], [0.618, 8.594, 7.5], [0.765, 4.714, 8.169], [7.328, 3.519, 0.098], [5.846, 4.44, 9.164], [1.533, 8.654, 5.224], [9.368, 3.76, 6.663], [7.201, 3.195, 4.927], [5.58, 7.553, 6.909], [1.159, 4.523, 0.035], [1.068, 3.647, 2.554], [3.058, 4.8, 9.778], [0.349, 5.345, 5.558], [5.251, 5.052, 5.251], [0.642, 1.325, 3.318], [9.988, 3.137, 3.932], [3.859, 3.402, 3.859], [6.802, 2.586, 7.808], [9.643, 6.507, 7.905], [3.193, 2.997, 0.719], [5.57, 5.404, 0.232], [5.674, 9.343, 8.646], [0.545, 9.753, 2.891], [6.1, 4.149, 2.52], [6.336, 9.599, 0.067], [8.835, 7.79, 2.701], [7.257, 5.384, 6.941], [8.924, 4.582, 9.218], [1.813, 9.545, 10.701], [7.722, 9.594, 4.929], [3.359, 5.26, 1.937]], "O": [[0.303, 7.076, 3.43], [7.825, 2.136, 2.458], [10.113, 5.491, 1.65], [4.919, 2.224, 9.516], [0.173, 7.734, 1.046], [8.898, 1.889, 9.364], [9.965, 3.178, 0.483], [5.043, 6.787, 2.688], [10.261, 8.646, 9.777], [8.252, 0.343, 7.133], [5.546, 1.794, 1.109], [10.29, 10.447, 5.871], [9.196, 5.591, 4.512], [8.67, 0.953, 4.575], [2.361, 6.605, 7.053], [3.572, 0.423, 10.869], [2.672, 8.0, 2.738], [6.532, 9.063, 2.587], [3.363, 9.088, 7.256], [4.524, 6.955, 9.3], [2.946, 6.062, 4.443], [9.927, 7.939, 5.493], [0.961, 6.991, 9.616], [6.885, 7.135, 4.592], [7.206, 7.025, 9.185], [6.885, 0.309, 9.423], [2.724, 4.181, 6.282]], "Si": [[8.064, 5.915, 8.397], [10.119, 7.061, 2.09], [8.826, 3.239, 10.301], [5.816, 7.657, 8.618], [8.732, 10.815, 5.667], [2.143, 8.193, 6.773], [7.605, 8.276, 3.646], [0.612, 8.439, 10.705], [0.025, 4.2, 1.247], [10.424, 6.597, 4.786], [10.007, 4.29, 5.151], [5.732, 3.819, 4.155], [6.719, 2.863, 1.548], [5.12, 5.384, 1.829], [10.067, 4.747, 7.937], [4.336, 1.902, 0.03], [3.429, 6.612, 2.983], [4.981, 9.223, 7.039], [8.435, 2.38, 3.942], [0.021, 9.043, 5.97], [3.611, 4.662, 5.009], [2.839, 3.66, 2.377], [1.445, 5.366, 9.601], [6.25, 6.359, 5.884], [1.36, 8.519, 3.534], [4.595, 5.442, 9.807], [1.571, 5.217, 6.723], [7.728, 1.215, 8.404], [7.563, 3.694, 6.614], [10.68, 7.665, 8.539]]}}, "structure_relaxed_by_dft": {"cubic_cell_side_angstrom": 10.991, "positions_angstrom": {"B": [[6.462, 9.323, 1.319], [5.796, 3.033, 8.759], [2.532, 4.017, 10.909], [6.383, 4.447, 10.517], [6.273, 10.094, 9.74], [6.461, 9.942, 5.304], [0.301, 2.62, 3.331], [2.718, 10.446, 10.787], [0.639, 0.08, 3.198]], "N": [[5.308, 10.281, 5.79], [0.614, 8.579, 7.492], [0.754, 4.713, 8.157], [7.315, 3.506, 0.085], [5.838, 4.43, 9.152], [1.538, 8.645, 5.216], [9.365, 3.76, 6.649], [7.203, 3.215, 4.913], [5.589, 7.561, 6.918], [1.16, 4.517, 0.032], [1.068, 3.628, 2.539], [3.058, 4.795, 9.766], [0.344, 5.348, 5.542], [5.254, 5.059, 5.254], [0.745, 1.342, 3.456], [9.98, 3.135, 3.905], [3.88, 3.42, 3.845], [6.804, 2.576, 7.797], [9.624, 6.51, 7.924], [3.204, 2.995, 0.71], [5.573, 5.41, 0.226], [5.663, 9.355, 8.643], [0.535, 9.784, 2.918], [6.102, 4.157, 2.507], [6.305, 9.58, 0.073], [8.82, 7.757, 2.709], [7.251, 5.378, 6.948], [8.912, 4.576, 9.214], [1.857, 9.496, 10.687], [7.729, 9.585, 4.94], [3.354, 5.261, 1.927]], "O": [[0.297, 7.087, 3.419], [7.806, 2.114, 2.459], [10.108, 5.486, 1.64], [4.91, 2.218, 9.502], [0.158, 7.74, 1.042], [8.903, 1.88, 9.35], [9.952, 3.168, 0.481], [5.04, 6.8, 2.682], [10.263, 8.667, 9.771], [8.248, 0.313, 7.147], [5.544, 1.786, 1.107], [10.298, 10.45, 5.869], [9.18, 5.586, 4.502], [8.658, 0.967, 4.603], [2.36, 6.599, 7.057], [3.588, 0.41, 10.865], [2.661, 8.003, 2.725], [6.541, 9.082, 2.608], [3.356, 9.085, 7.256], [4.505, 6.961, 9.307], [2.953, 6.067, 4.435], [9.924, 7.941, 5.488], [0.954, 6.981, 9.614], [6.881, 7.138, 4.604], [7.193, 7.029, 9.198], [6.876, 0.315, 9.435], [2.725, 4.184, 6.275]], "Si": [[8.045, 5.912, 8.41], [10.114, 7.052, 2.085], [8.816, 3.232, 10.29], [5.8, 7.667, 8.631], [8.736, 10.806, 5.674], [2.14, 8.187, 6.771], [7.606, 8.276, 3.657], [0.615, 8.442, 10.701], [0.024, 4.19, 1.241], [10.408, 6.597, 4.774], [9.998, 4.283, 5.134], [5.73, 3.831, 4.146], [6.713, 2.862, 1.542], [5.123, 5.395, 1.817], [10.053, 4.75, 7.925], [4.335, 1.893, 0.022], [3.421, 6.614, 2.966], [4.975, 9.229, 7.037], [8.429, 2.38, 3.935], [0.033, 9.044, 5.962], [3.616, 4.666, 5.008], [2.843, 3.653, 2.37], [1.445, 5.352, 9.592], [6.251, 6.358, 5.899], [1.357, 8.538, 3.525], [4.596, 5.441, 9.798], [1.563, 5.214, 6.716], [7.72, 1.205, 8.405], [7.564, 3.691, 6.606], [10.663, 7.669, 8.538]]}}, "notes_on_the_results": {"known_limit": "Over the 6 cells of amorphous Si₇₈B₂₂ oxynitride with 53% N, 5 of the 51 B atoms have only two neighbours. The learned potential's fast quench often leaves such atoms, so boron's coordination here, and the properties that depend on it, needn't be a real glass's."}, "run_times": ["melt and quench on the learned potential PET-MAD-S 1.6 (with VASP's single points, to correct its pressure), 6 runs (95 to 97 atoms): 5,120 to 6,515 s each on 4 vCPUs (AMD EPYC, Intel Xeon).", "r²SCAN+rVV10 relaxation in VASP, 6 runs (95 to 97 atoms): 119 to 569 s each on 16 vCPUs (AMD EPYC, Intel Xeon).", "r²SCAN response to a field in VASP, 4 runs (95 to 97 atoms): 457 to 1,548 s each on 16 vCPUs (AMD EPYC, Intel Xeon).", "r²SCAN+rVV10 force constants in VASP, 4 runs (95 to 97 atoms): 287 to 808 s each on 16 vCPUs (AMD EPYC, Intel Xeon).", "r²SCAN+rVV10 elastic constants in VASP, 6 runs (95 to 97 atoms): 429 to 926 s each on 16 vCPUs (AMD EPYC, Intel Xeon).", "HSE06 levels in VASP, 4 runs (95 to 97 atoms): 57 to 156 s each on 16 vCPUs (AMD EPYC, Intel Xeon).", "r²SCAN optical spectrum in VASP, 4 runs (95 to 97 atoms): 458 to 1,074 s each on 16 vCPUs (AMD EPYC, Intel Xeon)."]}